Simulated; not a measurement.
{"formula": "C15H17N5O2", "space_group": "P-1", "property": "effective masses", "method": {"name": "r²SCAN+rVV10 without spin–orbit coupling or phonons, as the bare bands' conductivity masses, averaged over each edge's carriers at 300 K", "program": "The DFT code and BoltzTraP2 26.3.1"}, "notes": ["A carrier's mass is the harmonic mean over directions.", "The distance to the next band is the least at one k-point, among the states within 0.1 eV of the edge.", "A density-of-states mass gives the effective density of states at 300 K, and can lie under the conductivity mass where a band isn't parabolic.", "Values are capped at 50 mₑ. A heavier mass is only rough, and the interpolation's noise can make it far too light.", "Coordinates of k are in the reciprocal axes of the conventional cell.", "The remaining notes are on the crystal's structure and ground state.", "In a crystal of molecules, the gap in r²SCAN+rVV10 was typically 35 to 45% narrower than by G₀W₀ in our tests."], "values": {"electron_mass_mₑ": 11, "electron_masses_by_direction_mₑ": {"along a": 3.9, "at 6° from b": "over 50", "at 5° from the normal to the ab plane": "over 50"}, "electron_density_of_states_mass_mₑ": 10, "effective_density_of_conduction_states_at_300_K_per_cm3": 8e+20, "conduction_bottom_at": "zone-boundary point k = (0.5, 0.5, −0.5)", "distance_to_the_next_conduction_band_eV": 0.15, "hole_mass_mₑ": 8.9, "hole_masses_by_direction_mₑ": {"at 16° from b": 3.5, "at 13° from a": 24, "at 3° from the normal to the ab plane": "over 50"}, "hole_density_of_states_mass_mₑ": 7.7, "effective_density_of_valence_states_at_300_K_per_cm3": 5.4e+20, "valence_top_at": "zone-boundary point k = (0.5, −0.5, 0)", "distance_to_the_next_valence_band_eV": 0.09}, "structure": {"cell": {"a": 6.82, "b": 8.642, "c": 12.656, "alpha": 103.23, "beta": 101.88, "gamma": 92.96}, "sites": [["C", "2i", -0.0165, 0.2076, 0.0657], ["C", "2i", 0.0464, 0.8723, 0.7602], ["C", "2i", 0.0753, 0.1516, 0.1568], ["C", "2i", 0.0885, 0.2266, 0.9856], ["C", "2i", 0.174, 0.1636, 0.4309], ["C", "2i", 0.2423, 0.0536, 0.4902], ["C", "2i", 0.2739, 0.1162, 0.1677], ["C", "2i", 0.2927, 0.635, 0.5426], ["C", "2i", 0.2874, 0.1911, -0.0032], ["C", "2i", 0.3084, 0.3732, 0.5676], ["C", "2i", 0.3343, 0.4537, 0.8183], ["C", "2i", 0.3465, 0.1086, 0.6042], ["C", "2i", 0.3178, 0.5685, 0.2264], ["C", "2i", 0.3793, 0.1364, 0.0879], ["C", "2i", 0.4718, 0.3497, 0.7585], ["H", "2i", 0.0145, 0.2666, 0.9137], ["H", "2i", 0.1045, 0.7608, 0.7255], ["H", "2i", 0.172, 0.7653, 0.9436], ["H", "2i", 0.1752, 0.9617, 0.7995], ["H", "2i", 0.1296, 0.6322, 0.5274], ["H", "2i", 0.1813, 0.394, 0.7972], ["H", "2i", 0.2252, 0.6503, 0.2682], ["H", "2i", 0.2478, 0.5333, 0.1375], ["H", "2i", 0.3307, 0.5697, 0.7984], ["H", "2i", 0.3475, 0.071, 0.2371], ["H", "2i", 0.3361, 0.599, 0.4634], ["H", "2i", 0.3648, 0.7523, 0.5902], ["H", "2i", 0.3206, 0.4608, 0.2573], ["H", "2i", 0.3697, 0.2049, 0.9342], ["H", "2i", 0.3917, 0.4741, 0.908], ["H", "2i", 0.4872, 0.2435, 0.7909], ["H", "2i", 0.4665, 0.8929, 0.9033], ["O", "2i", 0.3594, 0.5271, 0.612], ["O", "2i", 0.4039, 0.0263, 0.6691], ["N", "2i", 0.0652, 0.0746, 0.3326], ["N", "2i", 0.0696, 0.916, 0.3309], ["N", "2i", 0.1754, 0.9036, 0.4258], ["N", "2i", 0.2067, 0.3235, 0.4642], ["N", "2i", 0.3743, 0.2788, 0.6389]], "relaxed_in": "r²SCAN+rVV10", "starting_structure": "a measured one from the Crystallography Open Database"}, "ground_state": {"method": "r²SCAN+rVV10", "program": "dft", "energy_above_hull_meV_per_atom": 220, "magnetic_order": "none"}, "notes_on_the_results": {"notes": ["The conduction band comes within 0.02 eV of its bottom at the zone-boundary point k = (0.5, −0.5, 0) too.", "Electrons, whose edge lies at the zone-boundary point k = (0.5, 0.5, −0.5): 3.87 mₑ along a, 220 at 6° from b and 850 at 5° from the normal to the ab plane, with a harmonic mean of 11.4. Their band comes within 0.02 eV of that edge at the zone-boundary point k = (0.5, −0.5, 0), where the gap counts as direct. Their density-of-states mass, with all bands and valleys, is 10.1 mₑ. At the edge's own wavevector, the next band lies 0.42 eV higher. Among the states within 0.1 eV of the edge, that vertical distance falls to about 0.15 eV.", "Holes, whose edge lies at the zone-boundary point k = (0.5, −0.5, 0): 3.55 mₑ at 16° from b, 23.9 at 13° from a and 84 at 3° from the normal to the ab plane, with a harmonic mean of 8.93. Their density-of-states mass, with all bands and valleys, is 7.75 mₑ. At the edge's own wavevector, the next band lies 0.27 eV lower. Among the states within 0.1 eV of the edge, that vertical distance falls to about 0.09 eV.", "The remaining notes are on the crystal's structure and ground state.", "Its volume ends 8% smaller than in the measured structure from which it began. The calculation leaves out thermal and zero-point expansion."], "on_the_method": {"known_error": "We have no test on crystals of molecules or on bands as narrow as its electrons' and holes', whose masses depend strongly on the functional, and whose real carriers often hop as small polarons."}}, "run_times": {"this_property": ["r²SCAN+rVV10 single point with band energies, 6 runs (78 atoms, 16 k-points): from 7 s (bands at 1 k-point) to 1.8 min (bands at 320 k-points) on 16 vCPUs, summing to 5.5 min.", "BoltzTraP2, band interpolation and Boltzmann transport (78 atoms, 6 bands, 567 irreducible k-points): 6 s on 4 vCPUs (AMD EPYC).", "Together these used 89 vCPU-minutes."]}}